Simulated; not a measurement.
{"film": "amorphous Zr₂Al₂O₇", "guest": "Mo", "method": "Plane-wave PAW DFT in our DFT code, at Γ, in fixed periodic cells with one added atom of the guest. Many starts were proposed by a learned potential, and r²SCAN found every structure here, with a cutoff of 330 eV, coarse grids and a held total spin. Energies are single points at those structures, with a free spin and the program's search for lower electronic states, in r²SCAN, r²SCAN+rVV10 and PBEsol at 570 eV, and in HSE06 and DD-PBE0 at 510 eV. (The cutoffs are smooth, and the program's warnings quote their upper ends, 10% higher.) Another method may prefer another site, spin or path than r²SCAN's. DD-PBE0 is PBE0 with 1/ε∞ of exact exchange, here 0.26. A full shell with a wide gap was tested for a magnetic state only in r²SCAN. There is no spin–orbit coupling, and no thermal or zero-point term. A cell's highest filled and lowest empty Kohn–Sham levels are given where they lie at the guest, shifted for its images, which can put them outside the gap.", "cells": "The film is modelled by 6 periodic cells, with no surface, which were chosen from 8 for a low energy and a wide gap. First the learned potential PET-MAD-S 1.6 quenched them from the melt at a median rate of about 60 K/ps, with springs to keep hot anions from pairing. r²SCAN, in an earlier build of our DFT code, then aged each by keeping whichever of over 100 local disturbances lowered it, and r²SCAN+rVV10 relaxed it to zero stress. This record uses 2 of them.", "check_against_measurements": "We found no measured energy of solution or charge level to check these against. Ten ions' bonds in silica, two silicate glasses and As₂Se₃ were a mean of 3.7% from those in X-ray absorption, and mostly too long, which missed our mark of 3%. The measured ions have compensating charges nearby, which these lack, and six are in a glass of another composition.", "known_errors": "Cells scatter by a median 0.14 eV, and in 10 trials another seed's first search moved the stablest energy by a mean of 0.15 eV (each about 6% of a typical one), and at worst by 0.65 eV. In cells four times as large, 9 energies at charge +1 moved by a mean of 0.02 eV (about 1%), 16 at +2 by 0.10 eV (2%), and 10 at higher charges by 0.25 eV (5%), and at worst by 0.53 eV. About a tenth of charged sites have a potential that is centred away from the guest, and can be further off. VASP's r²SCAN, at the same structures, differed from 21 energies of solution by a mean of 0.04 eV (1.5%). A search twice as hard found a site over 0.1 eV lower for 16 of 81 charges, and ended that much higher for 3. Real films have rarer and deeper sites, and other defects, than a few small cells do, and their density may differ.", "film_alone": {"atoms_in_a_cell": {"Al": 20, "O": 70, "Zr": 20}, "density_g_per_cm3": 4.74, "r²SCAN_permittivity_at_Γ_as_a_median_of_three_cells": {"static": 15.85, "optical": 3.91}, "gap_at_Γ_eV": {"r²SCAN": 4.27, "r²SCAN+rVV10": 4.26, "PBEsol": 3.74, "HSE06": 5.4, "DD-PBE0": 6.26}}, "definitions": "An energy of solution is that of moving one atom from its own crystal (bcc Mo, relaxed in each semilocal method on a dense mesh), or from the vacuum, to the lowest site found in a cell. Any electrons go to or from the middle of that method's gap. A real contact sets another Fermi level, and each eV higher adds the charge × 1 eV, so a negative energy needn't mean that the metal dissolves. A charge is the whole cell's, and needn't be the guest's oxidation state. Its images are corrected by Kumagai and Oba's scheme. Charges from 0 to +6 were tried. A learned potential relaxed over 100 starts in a cell, in its voids and its bonds, and at each charge r²SCAN relaxed the lowest few and some others. In cell 1 r²SCAN also started from low sites found there for Ir, W and Rh. In cell 2 r²SCAN also started from low sites found there for Sn and Ru. The guest replaces no atom, so a slow reaction with the film could end lower. A charge has values only if r²SCAN leaves no loose electron, hole or spin in the film in at least half of the cells, though the film's own bonds may take up or give a pair of electrons. A level under 0 or over the gap lies in a band. Two of the film's atoms count as bonded up to 0.33 Å over their covalent radii's sum, unless both are Si, Ge, B or P and they share two or more N, O or C neighbours. A bond is listed as broken or made only if their distance also changes by over 0.5 Å, and a metal's contacts with metals, Si or Ge aren't listed.", "stablest_charge_at_mid-gap": {"r²SCAN": "+3", "r²SCAN+rVV10": "+3", "PBEsol": "+3", "HSE06": "+3", "DD-PBE0": "+3"}, "its_mean_energy_of_solution_eV": {"from_its_crystal": {"r²SCAN": 0.53, "r²SCAN+rVV10": 0.38, "PBEsol": 0.92}, "from_the_free_atom": {"r²SCAN": -5.08, "r²SCAN+rVV10": -5.6, "PBEsol": -6.19, "HSE06": -5.54, "DD-PBE0": -5.62}}, "references'_moments_μB": {"the_free_atom": 6.0}, "mean_charge_levels_over_the_valence_edge_eV": {"r²SCAN": {"+6/+5": 0.45, "+5/+4": 1.28, "+4/+3": 1.79, "+3/+2": 3.04, "+2/+1": 3.1, "+1/0": 3.36}, "r²SCAN+rVV10": {"+6/+5": 0.45, "+5/+4": 1.28, "+4/+3": 1.79, "+3/+2": 3.02, "+2/+1": 3.08, "+1/0": 3.38}, "PBEsol": {"+6/+5": 0.52, "+5/+4": 1.3, "+4/+3": 1.77, "+3/+2": 2.61, "+2/0": 2.7}, "HSE06": {"+6/+5": 0.95, "+5/+4": 1.88, "+4/+3": 2.51, "+3/+2": 3.99, "+2/+1": 4.02, "+1/0": 4.05}, "DD-PBE0": {"+6/+5": 1.36, "+5/+4": 2.3, "+4/+3": 2.95, "+3/+2": 4.46, "+2/+1": 4.49, "+1/0": 4.53}}, "methods_agree_on": {"the_stablest_charge": true, "the_sign_from_its_crystal": true, "the_sign_from_the_free_atom": true}, "by_charge": {"0": {"mean_from_its_crystal_eV": {"r²SCAN": 3.63, "r²SCAN+rVV10": 3.48, "PBEsol": 3.33}, "mean_from_the_free_atom_eV": {"r²SCAN": -1.99, "r²SCAN+rVV10": -2.51, "PBEsol": -3.79, "HSE06": -1.58, "DD-PBE0": -1.53}, "r²SCAN_lowest_sites": {"cell 1": {"from_its_crystal_eV": 3.62, "film's_bonds_changed": {"made": {"Al–O": 1, "Zr–O": 1}}, "neighbours_Å": "O 2.10, O 2.11, O 2.19, O 2.22, O 2.23, O 2.28, Zr 2.54, Zr 2.69", "guest's_Bader_charge_e": 0.92, "cell's_moment_μB": 0, "highest_filled_level": {"over_the_film's_valence_edge_eV": 2.52, "share_on_the_guest": 0.4}, "atoms_within_3.6_Å_of_the_guest_xyz": "O 0.03 0.39 -2.07; O -1.97 0.42 0.62; O 0.15 -0.57 2.11; O 1.42 -1.67 -0.36; O 0.09 2.05 0.90; O 2.06 0.85 -0.49; Zr -2.01 0.48 -1.47; Al 1.18 -1.90 1.41; Zr 0.58 2.27 -1.32; Al 0.72 1.31 2.40; Zr -1.77 -1.98 1.40; O -1.53 2.55 -1.24; O 2.44 0.90 2.18; O 0.05 -3.17 1.45; Zr 3.30 -0.83 -1.11"}, "cell 2": {"from_its_crystal_eV": 3.63, "film's_bonds_changed": {"broken": {"Al–O": 2}, "made": {"Al–O": 1}}, "neighbours_Å": "O 2.11, O 2.16, O 2.18, O 2.20, O 2.23, O 2.42, Zr 2.65, Zr 2.83", "guest's_Bader_charge_e": 0.79, "cell's_moment_μB": 0, "highest_filled_level": {"over_the_film's_valence_edge_eV": 2.43, "share_on_the_guest": 0.56}, "atoms_within_3.6_Å_of_the_guest_xyz": "O 2.00 -0.68 0.01; O -1.57 0.80 -1.25; O -1.48 0.68 1.44; O 0.10 2.19 -0.19; O 0.24 -1.31 -1.79; O -0.12 -2.38 0.43; Zr 2.17 1.47 -0.34; Al 0.03 2.20 1.68; Zr -0.26 -0.67 2.74; Al -0.98 -2.47 -1.10; Zr -2.96 -0.07 0.08; Al 2.07 -1.22 -1.74; O 2.06 0.53 -2.30; Al -1.16 2.62 -1.39; O -2.64 -1.96 -0.67; O 1.90 -0.48 2.76; Al 3.00 -0.77 1.44"}}}, "+1": {"mean_from_its_crystal_eV": {"r²SCAN": 2.4, "r²SCAN+rVV10": 2.23, "PBEsol": 2.52}, "mean_from_the_free_atom_eV": {"r²SCAN": -3.21, "r²SCAN+rVV10": -3.76, "PBEsol": -4.59, "HSE06": -2.93, "DD-PBE0": -2.93}, "r²SCAN_lowest_sites": {"cell 1": {"from_its_crystal_eV": 2.43, "charge_correction_in_that_eV": 0.11, "film's_bonds_changed": {"broken": {"Zr–O": 3}, "made": {"Al–O": 1, "Zr–O": 2}}, "neighbours_Å": "O 2.02, O 2.07, O 2.16, O 2.16, O 2.21, O 2.21, Zr 2.58", "guest's_Bader_charge_e": 1.33, "cell's_moment_μB": 1.0, "guest's_Hirshfeld_moment_μB": 0.85, "highest_filled_level": {"over_the_film's_valence_edge_eV": 2.39, "share_on_the_guest": 0.35}, "lowest_empty_level": {"over_the_film's_valence_edge_eV": 3.66, "share_on_the_guest": 0.34}, "atoms_within_3.6_Å_of_the_guest_xyz": "O 1.13 -1.66 0.14; O -0.15 1.15 -1.71; O -0.29 -0.24 2.13; O -0.93 -1.35 -1.41; O -1.67 1.40 0.34; O 0.85 1.94 0.65; Zr 2.01 1.15 -1.14; Zr 1.11 -1.88 -2.01; Al -1.38 0.07 -2.64; Al -3.01 0.01 0.19; Zr -0.57 3.01 -0.85; Zr -1.46 1.69 2.42; Al 1.07 -0.92 3.04; Zr -1.74 -1.89 2.20; O 3.37 -0.33 -0.32; O -2.80 -0.03 2.06; O -2.91 -1.85 0.40; O -3.11 0.13 -1.66; O 2.27 0.40 2.71; O 0.13 -0.57 -3.51"}, "cell 2": {"from_its_crystal_eV": 2.38, "charge_correction_in_that_eV": 0.08, "film's_bonds_changed": {"broken": {"Al–O": 3, "Zr–O": 11}, "made": {"Al–O": 6, "Zr–O": 8}}, "neighbours_Å": "O 2.01, O 2.07, O 2.14, O 2.15, O 2.17", "guest's_Bader_charge_e": 1.53, "cell's_moment_μB": 1.0, "guest's_Hirshfeld_moment_μB": 1.66, "highest_filled_level": {"over_the_film's_valence_edge_eV": 2.51, "share_on_the_guest": 0.5}, "atoms_within_3.6_Å_of_the_guest_xyz": "O 1.02 0.92 -1.47; O -1.50 1.36 0.44; O -1.47 -0.06 -1.56; O 1.09 0.18 1.85; O 1.80 -1.18 -0.29; Zr 0.59 -2.71 0.50; O -0.85 -2.11 1.89; Al -2.66 1.13 -0.99; Zr 2.79 -0.05 -1.94; Al 1.30 2.60 -1.81; Al -1.26 -0.67 -3.15; Zr -1.71 1.91 2.33; Zr 3.15 -0.76 1.35; O 3.28 1.24 0.74"}}}, "+2": {"mean_from_its_crystal_eV": {"r²SCAN": 1.44, "r²SCAN+rVV10": 1.28, "PBEsol": 1.67}, "mean_from_the_free_atom_eV": {"r²SCAN": -4.18, "r²SCAN+rVV10": -4.71, "PBEsol": -5.45, "HSE06": -4.25, "DD-PBE0": -4.29}, "r²SCAN_lowest_sites": {"cell 1": {"from_its_crystal_eV": 1.82, "charge_correction_in_that_eV": 0.41, "film's_bonds_changed": {"broken": {"Zr–O": 2}, "made": {"Al–O": 1, "Zr–O": 3}}, "neighbours_Å": "O 2.04, O 2.05, O 2.10, O 2.12, O 2.18, O 2.20, Zr 2.65", "guest's_Bader_charge_e": 1.5, "cell's_moment_μB": 2.0, "guest's_Hirshfeld_moment_μB": 1.48, "highest_filled_level": {"over_the_film's_valence_edge_eV": 1.71, "share_on_the_guest": 0.59}, "lowest_empty_level": {"over_the_film's_valence_edge_eV": 3.26, "share_on_the_guest": 0.39}, "atoms_within_3.6_Å_of_the_guest_xyz": "O 0.08 0.97 -1.79; O 1.54 -1.27 -0.44; O -0.13 -0.24 2.08; O -1.54 1.44 0.23; O 1.02 1.85 0.53; O -0.72 -1.42 -1.53; Zr 2.21 0.96 -1.10; Al -2.85 -0.03 0.06; Al -1.18 -0.02 -2.77; Zr -0.34 2.93 -1.04; Zr -1.29 1.71 2.32; Zr -1.58 -1.90 2.06; O -2.62 -0.05 1.92; Al 1.26 -0.92 2.92; Zr 1.28 -2.08 -2.36; O -2.91 0.08 -1.79; O -2.82 -1.92 0.28; O 2.46 0.40 2.58"}, "cell 2": {"from_its_crystal_eV": 1.06, "charge_correction_in_that_eV": 0.19, "film's_bonds_changed": {"broken": {"Al–O": 4, "Zr–O": 8}, "made": {"Al–O": 4, "Zr–O": 9}}, "neighbours_Å": "O 2.03, O 2.09, O 2.12, O 2.13, O 2.20, O 2.51", "guest's_Bader_charge_e": 1.58, "cell's_moment_μB": 2.0, "guest's_Hirshfeld_moment_μB": 1.64, "highest_filled_level": {"over_the_film's_valence_edge_eV": 2.61, "share_on_the_guest": 0.49}, "lowest_empty_level": {"over_the_film's_valence_edge_eV": 3.76, "share_on_the_guest": 0.35}, "atoms_within_3.6_Å_of_the_guest_xyz": "O 0.99 1.23 -1.27; O -1.41 1.47 0.47; O 1.82 -1.03 -0.36; O 1.14 0.31 1.77; O -1.48 0.08 -1.63; O -0.87 -1.77 1.56; Zr 0.67 -2.62 0.42; Al -2.53 1.26 -0.86; Zr 2.76 0.29 -1.87; Zr 0.26 -1.07 3.22; Zr 3.19 -0.63 1.20; Al -1.24 -0.54 -3.21; Zr -1.71 2.10 2.30; O 3.27 1.39 0.57"}}}, "+3": {"mean_from_its_crystal_eV": {"r²SCAN": 0.53, "r²SCAN+rVV10": 0.38, "PBEsol": 0.92}, "mean_from_the_free_atom_eV": {"r²SCAN": -5.08, "r²SCAN+rVV10": -5.6, "PBEsol": -6.19, "HSE06": -5.54, "DD-PBE0": -5.62}, "r²SCAN_lowest_sites": {"cell 1": {"from_its_crystal_eV": 0.94, "charge_correction_in_that_eV": 0.42, "film's_bonds_changed": {"broken": {"Al–O": 9, "Zr–O": 16}, "made": {"Al–O": 11, "Zr–O": 16}}, "neighbours_Å": "O 1.98, O 2.08, O 2.11, O 2.12, O 2.16, O 2.23", "guest's_Bader_charge_e": 1.93, "cell's_moment_μB": 3.0, "guest's_Hirshfeld_moment_μB": 2.21, "highest_filled_level": {"over_the_film's_valence_edge_eV": 1.47, "share_on_the_guest": 0.58}, "lowest_empty_level": {"over_the_film's_valence_edge_eV": 3.16, "share_on_the_guest": 0.42}, "atoms_within_3.6_Å_of_the_guest_xyz": "O 1.83 -0.40 -0.66; O 0.78 1.73 0.85; O -1.75 0.37 1.12; O -0.53 0.44 -2.00; O -0.67 -1.92 -0.72; O 0.81 -0.48 2.02; Zr -2.12 -1.60 1.13; Zr 2.78 -0.04 1.14; Al -0.77 -1.44 -2.52; Zr 0.00 1.30 2.86; O -2.09 2.44 -0.35; Zr -2.52 1.30 -1.98; O -0.86 -2.46 2.38"}, "cell 2": {"from_its_crystal_eV": 0.13, "charge_correction_in_that_eV": 0.61, "film's_bonds_changed": {"broken": {"Al–O": 4, "Zr–O": 8}, "made": {"Al–O": 4, "Zr–O": 9}}, "neighbours_Å": "O 2.01, O 2.04, O 2.13, O 2.13, O 2.19, O 2.22", "guest's_Bader_charge_e": 1.93, "cell's_moment_μB": 3.0, "guest's_Hirshfeld_moment_μB": 2.3, "highest_filled_level": {"over_the_film's_valence_edge_eV": 1.59, "share_on_the_guest": 0.64}, "lowest_empty_level": {"over_the_film's_valence_edge_eV": 3.45, "share_on_the_guest": 0.36}, "atoms_within_3.6_Å_of_the_guest_xyz": "O 0.99 1.17 -1.30; O -1.38 1.44 0.43; O 1.74 -1.17 -0.33; O 1.17 0.26 1.76; O -1.47 -0.01 -1.62; O -0.70 -1.63 1.33; Al -2.53 1.19 -0.89; Zr 0.72 -2.84 0.48; Zr 2.77 0.20 -1.88; Zr 0.29 -1.16 3.20; Zr 3.19 -0.70 1.20; Zr -1.71 2.02 2.30; Al -1.24 -0.62 -3.22; O 3.27 1.30 0.56"}}}, "+4": {"mean_from_its_crystal_eV": {"r²SCAN": 0.87, "r²SCAN+rVV10": 0.72, "PBEsol": 1.03}, "mean_from_the_free_atom_eV": {"r²SCAN": -4.74, "r²SCAN+rVV10": -5.26, "PBEsol": -6.09, "HSE06": -5.36, "DD-PBE0": -5.44}, "r²SCAN_lowest_sites": {"cell 1": {"from_its_crystal_eV": 1.39, "charge_correction_in_that_eV": 1.06, "film's_bonds_changed": {"broken": {"Al–O": 8, "Zr–O": 16}, "made": {"Al–O": 10, "Zr–O": 12}}, "neighbours_Å": "O 1.92, O 1.92, O 1.99, O 2.07, O 2.23, O 2.25", "guest's_Bader_charge_e": 2.29, "cell's_moment_μB": 2.0, "guest's_Hirshfeld_moment_μB": 1.49, "highest_filled_level": {"over_the_film's_valence_edge_eV": 1.25, "share_on_the_guest": 0.55}, "lowest_empty_level": {"over_the_film's_valence_edge_eV": 2.15, "share_on_the_guest": 0.59}, "atoms_within_3.6_Å_of_the_guest_xyz": "O -1.71 -0.16 0.85; O 1.74 -0.54 -0.60; O 0.63 1.70 0.80; O -0.54 0.34 -1.97; O 0.80 -0.51 2.01; O -0.62 -2.04 -0.72; Zr 2.78 -0.23 1.18; Al -0.75 -1.58 -2.51; O -2.10 2.29 -0.25; Zr -2.11 -2.08 1.04; Zr 0.01 1.21 2.90; Zr -2.55 1.16 -1.92"}, "cell 2": {"from_its_crystal_eV": 0.35, "charge_correction_in_that_eV": 1.23, "film's_bonds_changed": {"broken": {"Al–O": 4, "Zr–O": 10}, "made": {"Al–O": 6, "Zr–O": 8}}, "neighbours_Å": "O 1.91, O 1.96, O 2.01, O 2.12, O 2.15, O 2.17", "guest's_Bader_charge_e": 2.31, "cell's_moment_μB": 2.0, "guest's_Hirshfeld_moment_μB": 1.58, "highest_filled_level": {"over_the_film's_valence_edge_eV": 1.03, "share_on_the_guest": 0.62}, "lowest_empty_level": {"over_the_film's_valence_edge_eV": 2.14, "share_on_the_guest": 0.59}, "atoms_within_3.6_Å_of_the_guest_xyz": "O -1.40 1.26 0.34; O 1.08 1.04 -1.25; O -0.52 -1.58 1.14; O -1.36 -0.17 -1.62; O 1.23 0.22 1.75; O 1.76 -1.23 -0.32; Al -2.61 1.03 -1.14; Zr 0.82 -2.97 0.45; Zr -1.64 1.91 2.27; Zr 2.86 0.06 -1.89; Zr 0.42 -1.25 3.19; Al -1.15 -0.76 -3.24; Zr 3.24 -0.79 1.23; Al 1.47 2.67 -1.85"}}}, "+5": {"mean_from_its_crystal_eV": {"r²SCAN": 1.72, "r²SCAN+rVV10": 1.57, "PBEsol": 1.59}, "mean_from_the_free_atom_eV": {"r²SCAN": -3.89, "r²SCAN+rVV10": -4.41, "PBEsol": -5.52, "HSE06": -4.54, "DD-PBE0": -4.6}, "r²SCAN_lowest_sites": {"cell 1": {"from_its_crystal_eV": 2.09, "charge_correction_in_that_eV": 1.85, "film's_bonds_changed": {"broken": {"Al–O": 8, "Zr–O": 16}, "made": {"Al–O": 10, "Zr–O": 12}}, "neighbours_Å": "O 1.81, O 1.84, O 1.96, O 1.96, O 2.25, O 2.26", "guest's_Bader_charge_e": 2.59, "cell's_moment_μB": 1.0, "guest's_Hirshfeld_moment_μB": 0.79, "highest_filled_level": {"over_the_film's_valence_edge_eV": 0.11, "share_on_the_guest": 0.6}, "lowest_empty_level": {"over_the_film's_valence_edge_eV": 1.54, "share_on_the_guest": 0.54}, "atoms_within_3.6_Å_of_the_guest_xyz": "O -1.57 -0.19 0.88; O 1.69 -0.52 -0.51; O -0.51 0.33 -1.86; O 0.58 1.69 0.80; O 0.85 -0.49 2.02; O -0.59 -2.07 -0.70; Al -0.73 -1.62 -2.50; O -2.10 2.27 -0.23; Zr 2.84 -0.25 1.26; Zr 0.03 1.21 2.94; Zr -2.06 -2.21 1.05; Zr -2.56 1.17 -1.92; O 1.59 -0.73 -3.15"}, "cell 2": {"from_its_crystal_eV": 1.36, "charge_correction_in_that_eV": 2.13, "film's_bonds_changed": {"broken": {"Al–O": 4, "Zr–O": 10}, "made": {"Al–O": 5, "Zr–O": 8}}, "neighbours_Å": "O 1.86, O 1.89, O 1.90, O 2.06, O 2.07, O 2.17", "guest's_Bader_charge_e": 2.63, "cell's_moment_μB": 1.0, "guest's_Hirshfeld_moment_μB": 0.81, "highest_filled_level": {"over_the_film's_valence_edge_eV": -0.08, "share_on_the_guest": 0.6}, "lowest_empty_level": {"over_the_film's_valence_edge_eV": 1.24, "share_on_the_guest": 0.6}, "atoms_within_3.6_Å_of_the_guest_xyz": "O 1.05 1.06 -1.11; O -1.38 1.24 0.38; O -0.57 -1.52 0.98; O -1.33 -0.19 -1.56; O 1.14 0.25 1.70; O 1.76 -1.23 -0.32; Al -2.62 1.01 -1.11; Zr 0.83 -3.00 0.44; Zr 2.89 0.03 -1.85; Zr -1.65 1.91 2.33; Zr 0.42 -1.25 3.24; Al -1.17 -0.81 -3.21; Al 1.47 2.68 -1.81; Zr 3.24 -0.81 1.25"}}}, "+6": {"mean_from_its_crystal_eV": {"r²SCAN": 3.41, "r²SCAN+rVV10": 3.25, "PBEsol": 2.94}, "mean_from_the_free_atom_eV": {"r²SCAN": -2.21, "r²SCAN+rVV10": -2.74, "PBEsol": -4.18, "HSE06": -2.79, "DD-PBE0": -2.83}, "r²SCAN_lowest_sites": {"cell 1": {"from_its_crystal_eV": 3.48, "charge_correction_in_that_eV": 2.89, "film's_bonds_changed": {"broken": {"Al–O": 9, "Zr–O": 16}, "made": {"Al–O": 11, "Zr–O": 14}}, "neighbours_Å": "O 1.75, O 1.80, O 1.83, O 1.84, O 2.24, O 2.68", "guest's_Bader_charge_e": 2.81, "cell's_moment_μB": 0, "lowest_empty_level": {"over_the_film's_valence_edge_eV": 1.11, "share_on_the_guest": 0.56}, "atoms_within_3.6_Å_of_the_guest_xyz": "O 0.36 1.55 0.71; O -1.52 -0.50 0.81; O 1.63 -0.68 -0.47; O -0.48 0.18 -1.77; O 0.85 -0.60 1.98; O -0.57 -2.52 -0.70; O -2.14 1.97 -0.20; Zr 0.06 1.04 2.97; Zr 2.87 -0.52 1.26; Al -0.71 -2.04 -2.48; Zr -2.59 0.90 -1.92; Zr -1.99 -2.52 1.02"}, "cell 2": {"from_its_crystal_eV": 3.33, "charge_correction_in_that_eV": 3.65, "film's_bonds_changed": {"broken": {"Al–O": 4, "Zr–O": 10}, "made": {"Al–O": 5, "Zr–O": 7}}, "neighbours_Å": "O 1.78, O 1.82, O 1.95, O 1.96, O 2.14, O 2.32, O 2.45, O 2.50", "guest's_Bader_charge_e": 2.82, "cell's_moment_μB": 0, "lowest_empty_level": {"over_the_film's_valence_edge_eV": 1.19, "share_on_the_guest": 0.56}, "atoms_within_3.6_Å_of_the_guest_xyz": "O 1.09 -1.39 0.21; O 0.11 0.55 1.73; O 0.07 1.85 -0.63; O -1.32 -0.45 -1.37; O 1.22 0.12 -1.75; O -1.35 -1.63 0.96; O -2.13 1.09 0.51; O 2.30 0.86 0.47; Zr 1.81 -0.82 2.43; Zr -0.32 0.86 -3.07; Zr -1.18 2.87 1.03; Zr 2.15 2.18 -1.29; Zr -2.44 -2.27 -0.68; Zr -2.87 -0.41 1.99"}}}}, "doubts": ["Some of these results are doubtful; see the notes after them."], "notes_on_the_results": {"doubts": ["At charge 0 in cell 2, the program questions the state or energy in HSE06 and DD-PBE0 (unconfirmed_nonmagnetic_state).", "At charge +1 in cell 2, in r²SCAN, r²SCAN+rVV10, PBEsol, HSE06 and DD-PBE0, an electron lies in the film, away from the guest."]}, "run_times": ["the guest's starting places, by geometry alone, 2 runs: 10 s each on 4 vCPUs (AMD EPYC).", "relaxations with a learned potential, and not DFT, 28 runs (111 atoms): 5 to 23 s each on one shared H100.", "relaxations at each charge, in r²SCAN at the searches' cutoff, in our DFT code, 2 runs (111 atoms): 2,592 to 5,231 s each on 16 vCPUs (AMD EPYC, Intel Xeon 6975P-C).", "relaxations at each charge, in r²SCAN at the searches' cutoff, in our DFT code, 16 runs (111 atoms): 262 to 1,545 s each on 4 vCPUs (AMD EPYC, AMD EPYC 9755).", "single points in r²SCAN, then r²SCAN+rVV10, then PBEsol, with the search for lower states, in our DFT code, 16 runs (110 to 111 atoms): 90 to 979 s each on 8 vCPUs (AMD EPYC, AMD EPYC 9755, Intel Xeon, Intel Xeon 6975P-C).", "single points in HSE06, then DD-PBE0, with the search for lower states, in our DFT code, 2 runs (110 atoms): 14 to 20 s each on one H200.", "relaxations of the film with the guest taken out, in r²SCAN at the searches' cutoff, in our DFT code, 3 runs (110 atoms): 204 to 872 s each on 4 vCPUs (AMD EPYC 9755).", "single points in r²SCAN, with the search for lower states, in our DFT code, 4 runs (110 atoms): 77 to 535 s each on 8 vCPUs (AMD EPYC 9755).", "single points in HSE06, then DD-PBE0, with the search for lower states, in our DFT code, 14 runs (111 atoms): 17 to 79 s each on one H100.", "the free atom in r²SCAN, in our DFT code (1 atoms): 24 s on 8 vCPUs (AMD EPYC).", "the free atom in r²SCAN+rVV10, in our DFT code (1 atoms): 32 s on 8 vCPUs (AMD EPYC).", "the free atom in PBEsol, in our DFT code (1 atoms): 15 s on 8 vCPUs (AMD EPYC).", "the free atom in HSE06, in our DFT code (1 atoms): 23 s on 8 vCPUs (AMD EPYC).", "the free atom in DD-PBE0, in our DFT code (1 atoms): 56 s on 8 vCPUs (AMD EPYC).", "the guest's own crystal, relaxed in r²SCAN, in our DFT code (1 atoms): 11 s on 8 vCPUs (AMD EPYC).", "the guest's own crystal, relaxed in r²SCAN+rVV10, in our DFT code (1 atoms): 14 s on 8 vCPUs (AMD EPYC).", "the guest's own crystal, relaxed in PBEsol, in our DFT code (1 atoms): 8 s on 8 vCPUs (AMD EPYC)."]}